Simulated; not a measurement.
{"step": "AlCl3* → AlCl2* + Cl*", "covered_by": "Al*, 13 in the cell, or 14.3 a nm²", "face": "CoAl(110)", "about": "Part of a network of reactions for the thermal atomic layer deposition of CoAl on itself. The slab was cut from the crystal at rev-vdW-DF2's lattice (a = 2.839 Å), and is 6.2 Å thick, with its lowest 50% of atoms held and Al and Co outermost. It's the face that NiAl and RhAl have lowest in rev-vdW-DF2, and its surface energy is 5% above that of CoAl's own lowest, (210), at the middle of the film's range of chemical potentials. In rev-vdW-DF2's tests of this slab with Cl, CO and an adatom, a finer k-mesh than the energies' moved an energy of adsorption by up to 0.02 eV (0.8%), a wider cell (where the site was the same) by 0.006 eV (0.3%), and more held layers by 0.04 eV (1.9%), where the percentages are of those energies' mean size. The clean slab has no moment in rev-vdW-DF2, but r²SCAN+rVV10 has a magnetic state that is 41 meV an atom lower, which isn't used.", "method": "Plane-wave PAW DFT in our DFT code. rev-vdW-DF2 made the structures and vibrations, from starts that learned potentials proposed, and r²SCAN+rVV10, optB88-vdW and RPBE are single points on those structures. optB88-vdW is close kin to rev-vdW-DF2, so their agreement shows little. RPBE has no dispersion, so it binds large fragments too weakly, to the slab and to each other. A star marks what is adsorbed. Energies are electronic, with no zero-point energy unless they say so. PET-MAD ran with D3 dispersion. The slab is Al32Co32, with its lowest 32 atoms held, in a cell of 0.91 nm² by 25 Å, with a dipole correction. Its k-mesh is 2×2 shifted for structures and 3×3 shifted for energies, which are extrapolated from a Gaussian smearing of 0.2 eV. Each energy had a search for lower electronic states. rev-vdW-DF2's also tested for a magnet, and the other methods have spin only where it found one. In a bond or a structure the slab's atoms are marked (s) and the layer's (l), and z is from the slab's highest atom under the layer alone. Atoms count as bonded within 1.22 times the sum of their covalent radii plus 0.1 Å, and hollows of different stacking aren't told apart. Wavenumbers are with the slab held still, so by the reduced mass the stretch of a bond to one of its atoms is too low, by up to about half where that atom is much the lighter. The layer is held still too, so the stretch of a heavy atom's bond to one of its light atoms can be several times too low. The layer serves as the surface. Its atoms stay near their places in the lowest arrangement found in which all touch the slab, and none of the slab's moves by over about 1.8 Å. Each energy is taken against that layer alone. Whatever the equation names is added to the whole layer. Whether such a layer would form, or last at a process's temperature, isn't tested here. Each reactant and product is at its lowest found, in a cell of its own with the whole layer.", "the_layer_alone_in_rev-vdW-DF2": {"copies_by_their_bonds": {"Al to 2 Al and 2 Co": 8, "Al to 2 Al": 3, "no bond to the slab": 2}, "contacts_of_bonding_length_between_copies": {"Al–Al": 30}}, "search": "The learned potential PET-MAD began 18 scans and 40 guesses with the bonds half made, and refined the lowest. DFT tried 2 of its lowest paths, and a lower one may exist. Moves between sites are taken to be faster than the step.", "known_errors": ["Against 15 barriers of small molecules on Ru, Rh, Ir and NiAl, derived from measurements (three are those of functionals that match molecular beams, one of them RPBE), the mean absolute error was 0.41 eV (46% of the mean size) in rev-vdW-DF2, 0.50 (55%) in r²SCAN+rVV10, 0.35 (39%) in optB88-vdW and 0.16 (18%) in RPBE. On average rev-vdW-DF2 put the 7 from the gas 0.56 eV (77%) too low, the 5 splittings on the surface 0.29 eV (31%) too low and the 3 recombinations 0.28 eV (22%) too high. In rev-vdW-DF2, 29 differences between them of over 0.2 eV (0.87 on average) were 58% off, and 86% had the right sign. So rev-vdW-DF2 missed our pass mark (0.2 eV and 25%, with differences under 50% off and 85% right in sign). RPBE met it. Trends between faces are barely tested. No measured case had a halogen, a precursor or a large ligand, or was on Mo or a silicide.", "In all 26 whole reactions that were checked against tabulated enthalpies (of metal halides, carbonyls and RuO₄), all four methods put the way from the gaseous precursor to the film too far uphill, by a mean 1.6 to 1.9 eV a molecule (47% to 57% of the mean size). Their spread doesn't show this error, and how it's shared among the steps is unknown.", "That check is of clean faces. Among spectators only two values were checked, water's binding among O on Ru and CO's barrier to burning among O on Rh (with 0.44 of a layer, against the measured 0.5), and the mean absolute error was 0.18 eV (20% of the mean size) in rev-vdW-DF2, 0.33 (37%) in r²SCAN+rVV10, 0.18 (21%) in optB88-vdW and 0.27 (30%) in RPBE. These are too few for a pass.", "A lower arrangement may exist. A fragment that is no step's reactant has seldom had such a start.", "Of 161 random states and tops on covered faces, a search twice as long from another seed found one lower by over 0.1 eV for 29 (18%), by 1.12 eV at most, and only a higher one for 25. It found one for 1 of the 2 that had none.", "In 14 random cases with no spin in the narrower cells, VASP's r²SCAN+rVV10 gave the saddles' heights over their two ends within 0.008 eV of this program's on average (1.0% of their mean size), and 0.04 eV at worst."], "outcome": "The top is a saddle that was converged on DFT's forces, with a negative curvature along its mode. DFT relaxations from its two sides gave the structures before and after it. Those could stop at 0.05 eV/Å, so either may be a shelf and no true minimum.", "top_above_the_reactants_eV": {"covered": {"rev-vdW-DF2": 0.15, "r²SCAN+rVV10": 0.21, "optB88-vdW": 0.15, "RPBE": 0.13, "range": "0.08 eV, 50% of their mean size (0.06 eV without RPBE)"}}, "top_above_the_free_molecule_eV": {"covered": {"rev-vdW-DF2": -2.19, "r²SCAN+rVV10": -2.15, "optB88-vdW": -2.22, "RPBE": -1.49, "range": "0.73 eV, 36% of their mean size (0.07 eV without RPBE)", "signs": "agree"}, "clean": {"r²SCAN+rVV10": -1.87, "optB88-vdW": -1.53, "RPBE": -0.49}}, "rise_of_the_top_from_the_clean_face_eV": {"r²SCAN+rVV10": -0.28, "optB88-vdW": -0.69, "RPBE": -1.0, "signs": "agree"}, "rates": {"about": "By transition-state theory, at kT/h over the highest in free energy of the top and the two sides, with no tunnelling, diffusion or count of equivalent paths. Where two fragments meet, a constant is per site, and is to be multiplied by both coverages. The adsorbate's atoms vibrate harmonically on a rigid slab, with imaginary modes and those under 50 cm⁻¹ raised to that, which understates the entropy of what is loosely bound. They leave out the layer's own vibrations and the entropy of its arrangements. The products apart have no energy here, so no rise to them is counted.", "°C": [200, 300, 400], "forward": {"rev-vdW-DF2_zero_point_change_to_the_top_eV": -0.01, "rev-vdW-DF2_prefactor_over_the_top_at_300_°C_per_s": "5.0e+12", "log10_rate_constant_per_s": {"rev-vdW-DF2": [11.2, 11.5, 11.7], "r²SCAN+rVV10": [10.6, 11.0, 11.3], "optB88-vdW": [11.2, 11.5, 11.7], "RPBE": [11.4, 11.7, 11.8], "range": [0.8, 0.7, 0.5], "range_without_RPBE": [0.6, 0.5, 0.4]}}, "from_the_gas": {"about": "Of an ideal gas that is trapped at every collision, and then either leaves or takes this step, on 15 sites a nm².", "collisions_per_site_and_s_at_10_Pa": [7000.0, 6400.0, 5900.0], "log10_chance_per_collision": {"rev-vdW-DF2": [0.0, 0.0, 0.0], "r²SCAN+rVV10": [0.0, 0.0, 0.0], "optB88-vdW": [0.0, 0.0, 0.0], "RPBE": [0.0, 0.0, 0.0], "range": [0.0, 0.0, 0.0], "range_without_RPBE": [0.0, 0.0, 0.0]}}}, "in_rev-vdW-DF2": {"apart": {"AlCl3*": "Al to 5 Al; Cl to 1 Al (×3)", "Cl*": "Cl to 1 Al"}, "along_the_path": {"before": {"eV_against_the_top_on_the_structures_mesh": -0.16, "parting_Al1–Cl4_Å": 2.33, "bonded": "Al to 5 Al; Cl to 1 Al (×3)"}, "top": {"eV_against_the_top_on_the_structures_mesh": 0.0, "parting_Al1–Cl4_Å": 2.92, "bonded": "Al to 4 Al; Cl to 1 Al (×3)"}, "after": {"eV_against_the_top_on_the_structures_mesh": -0.3, "parting_Al1–Cl4_Å": 4.39, "bonded": "Al to 6 Al; Cl to 1 Al (×3)"}}, "at_the_top": {"bonds_to_the_slab_Å": {"Al1–Al(l)": [2.72, 2.72, 2.91, 2.91], "Cl2–Al(l)": [2.38], "Cl3–Al(l)": [2.38], "Cl4–Al(l)": [2.23]}, "own_bonds_Å": {"Al1–Cl2": 2.35, "Al1–Cl3": 2.35}, "bader_charge_e": -1.52, "bader_charges_e": {"Al1": 1.02, "Cl2": -0.86, "Cl3": -0.86, "Cl4": -0.83}, "work_function_eV": {"the_layer_alone": 4.09, "with_it": 4.74}, "wavenumbers_cm-1": "123i 54 59 71 103 109 156 177 187 268 314 339", "structure_Å": "Al1 0.00 0.00 3.91; Cl2 1.45 1.10 5.41; Cl3 -0.56 -1.73 5.41; Cl4 -2.12 1.50 5.23; Al(l) 2.13 1.89 3.27; Al(l) -0.20 1.80 1.89; Al(l) -1.07 -2.63 3.27; Al(l) -1.77 -0.41 1.89; Al(l) -2.75 1.94 3.14"}}, "run_times": ["a search for a fragment's layers with the learned potential PET-MAD (84 atoms): 1,540 s on 16 vCPUs (AMD EPYC).", "anneals by molecular dynamics, and relaxations with a learned potential, and not DFT (77 atoms): 107 s on one shared H100.", "relaxations with a learned potential, and not DFT (77 atoms): 1 s on one shared H100.", "rev-vdW-DF2 relaxation of a slab in our DFT code, 5 runs (77 atoms): 40 to 128 s each on 16 vCPUs (AMD EPYC, Intel Xeon).", "rev-vdW-DF2 single point on a slab in our DFT code, with a search for lower electronic states, 4 runs (77 to 81 atoms): 25 to 481 s each on 16 vCPUs (AMD EPYC).", "a search for a fragment's poses with the learned potential PET-MAD (81 atoms): 542 s on 16 vCPUs (AMD EPYC).", "a search for a step's saddles with the learned potential PET-MAD (81 atoms): 608 s on 16 vCPUs (AMD EPYC).", "rev-vdW-DF2 search for a saddle and its ends in our DFT code, with the learned potential PET-MAD choosing the steps (81 atoms): 300 s on 16 vCPUs (AMD EPYC).", "r²SCAN+rVV10 single point on a slab in our DFT code, with a search for lower electronic states, 2 runs (77 to 81 atoms): 85 to 115 s each on 16 vCPUs (AMD EPYC).", "optB88-vdW single point on a slab in our DFT code, with a search for lower electronic states, 2 runs (77 to 81 atoms): 29 to 40 s each on 16 vCPUs (AMD EPYC).", "RPBE single point on a slab in our DFT code, with a search for lower electronic states, 2 runs (77 to 81 atoms): 27 to 29 s each on 16 vCPUs (AMD EPYC).", "rev-vdW-DF2 force constants of an adsorbate by finite differences in our DFT code (81 atoms): 663 s on 16 vCPUs (Intel Xeon)."]}